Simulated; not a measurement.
{"formula": "LaFe9Al2", "space_group": "P4/mbm", "property": "Bader charges", "method": {"name": "r²SCAN, with Bader's analysis of the density", "program": "our DFT code", "known_error": "In our tests on over 100 crystals, our DFT code's and VASP's mean charges of an element differed by 0.01 e in the median, and by about 0.3 e at most, in perchlorates, where our DFT code's match a calculation with all the electrons."}, "notes": ["Sites are numbered by element in the order of the structure's list, and are given only where an element's atoms differ by 0.05 e or more.", "A Bader charge is not an oxidation state: in a salt it's usually smaller, and in an alloy it also counts how the atoms share the space.", "Our own script averages the atoms' charges, and gives any maximum of the density on a bond between two like atoms of a non-metal or metalloid to those atoms.", "Electrons between the atoms, as in an electride, count as an atom's unless the density has a maximum there.", "The remaining notes are on the crystal's structure and ground state.", "r²SCAN puts the magnetic metals Cr, Fe and Co too low in energy beside many of their compounds, so one that has been made can seem unstable, most of all where that element is among its competing phases.", "r²SCAN can give a metal moments that are too large, or that the real one lacks, and can choose the wrong order."], "values": {"mean_charges_e": {"La": 1.36, "Fe": -0.32, "Al": 0.77}, "charges_of_unlike_sites_e": {"Fe1": -0.35, "Fe2": -0.21, "Fe3": -0.43}, "mean_basin_volumes_Å3": {"La": 20.3, "Fe": 14.2, "Al": 12.3}}, "structure": {"cell": {"a": 8.412, "c": 4.885}, "sites": [["La", "2a", 0, 0, 0], ["Fe", "2c", 0, 0.5, 0.5], ["Fe", "8j", 0.0687, 0.2172, 0.5], ["Fe", "8k", 0.1764, 0.6764, 0.2507], ["Al", "4g", 0.3814, 0.8814, 0]], "relaxed_in": "r²SCAN", "starting_structure": "a calculated one from the Alexandria database"}, "ground_state": {"method": "r²SCAN", "program": "our DFT code", "energy_above_hull_meV_per_atom": 129, "magnetic_order": "antiferromagnetic"}, "run_times": {"this_property": ["Our DFT code, r²SCAN single point with Bader charges (48 atoms, 150 k-points, spin-polarised): 3.4 min on 16 vCPUs (Intel Xeon)."]}}